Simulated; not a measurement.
{"formula": "Cs2ThAt6", "space_group": "Fm-3m", "property": "band gap", "method": {"name": "HSE06, without phonons or spin–orbit coupling, but for the values that name the coupling", "program": "dft", "known_error": "We have no test against measurement on compounds of At, and in our tests on ten ionic halides to which it gave 4 to 6 eV, HSE06 was 1.1 to 2.6 eV narrower than the measured band gap."}, "notes": ["The change that spin–orbit coupling makes to the gap is from HSE06 made self-consistent with it.", "The remaining notes are on the crystal's structure and ground state.", "Nearly all the compounds of At from which the hull is built are copies of like elements' compounds, so a missing competing phase is likelier than usual.", "Spin–orbit coupling, left out unless a result names it, is strong in At. In our r²SCAN tests it raised four astatides' formation energies by 0.2 eV per At atom, lowered KAtF₄'s by as much, and narrowed the astatides' gaps by up to 0.9 eV."], "structure": {"cell": {"a": 12.225}, "sites": [["Cs", "8c", 0.25, 0.25, 0.25], ["Th", "4a", 0, 0, 0], ["At", "24e", 0.2577, 0, 0]], "relaxed_in": "r²SCAN+rVV10", "starting_structure": "a guess, made by putting other elements into another crystal's structure, with its cell estimated from like compounds, by learned potentials and a fit to DFT's volumes"}, "values": {"band_gap_eV": 3.32, "gap_type": "direct", "valence_top_at": "Γ", "conduction_bottom_at": "Γ", "least_direct_gap_eV": 3.32, "band_gap_with_spin_orbit_eV": 2.68, "least_direct_gap_with_spin_orbit_eV": 2.68}, "ground_state": {"method": "r²SCAN+rVV10", "program": "dft", "energy_above_hull_meV_per_atom": 0, "band_gap_eV": 2.98, "band_gap_with_spin_orbit_eV": 2.37, "magnetic_order": "none"}, "run_times": {"this_property": ["HSE06 single point with band energies (9 atoms, 3×3×3 k-mesh, bands at 3 k-points): 61 s on 16 vCPUs (Intel Xeon).", "HSE06 single point (9 atoms, 2×2×2 k-mesh): 16 s on 16 vCPUs (Intel Xeon).", "HSE06+SOC single point (9 atoms, 2×2×2 k-mesh): 2.9 min on 16 vCPUs (Intel Xeon).", "Together these used 67 vCPU-minutes."]}}